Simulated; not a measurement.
{"formula": "Zn2VO4", "space_group": "P4_122", "property": "band gap", "method": {"name": "HSE06, without phonons or spin–orbit coupling", "program": "dft", "known_error": "In our tests on seven magnetic oxides of Ti or V, HSE06's gap was 0.9 to 2.2 eV wider than the measured one."}, "notes": ["Excitations within a partly filled d shell can absorb light far below this gap.", "The remaining notes are on the crystal's structure and ground state.", "r²SCAN+U can choose the wrong magnetic order, or give one to a crystal that really has none.", "A U can give moments to a compound with one d electron that really has none, as it does the metal SrVO₃, and VO₂, whose ions really pair."], "structure": {"cell": {"a": 5.943, "c": 8.365}, "sites": [["Zn", "4a", 0, 0.2468, 0], ["Zn", "4c", 0.2524, 0.2524, 0.375], ["V", "4b", 0.5, 0.2437, 0], ["O", "8d", 0.0264, 0.269, 0.7501], ["O", "8d", 0.2695, 0.486, 0.9828]], "relaxed_in": "r²SCAN+U (U = 1 eV on V)", "starting_structure": "a calculated one from the Alexandria database"}, "values": {"band_gap_eV": 2.76, "gap_type": "indirect", "valence_top_at": "Z", "conduction_bottom_at": "Γ", "least_direct_gap_eV": 2.8, "least_direct_gap_at": "Z", "sizes_of_the_largest_moments_within_atomic_spheres_μB": {"V": 0.79}}, "ground_state": {"method": "r²SCAN+U", "program": "dft", "energy_above_hull_meV_per_atom": 19, "band_gap_eV": 1.19, "magnetic_order": "antiferromagnetic"}, "run_times": {"this_property": ["HSE06 single point with band energies (28 atoms, 32 k-points, bands at 1 k-point, spin-polarised): 3.5 min on 16 vCPUs (AMD EPYC)."]}}